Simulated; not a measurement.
{"formula": "Li5NbO5", "space_group": "C2/m", "property": "point defect", "of": {"defect": "O vacancy", "site": ["O", "4i", 0.1576, 0, 0.8179]}, "method": {"name": "DD-RSH-CAM supercell at one k-point, with the atoms held where r²SCAN left them after a search in PBEsol, and corrected for its size", "program": "VASP 6.6.1, with our DFT code for the band gap and the permittivities, and pydefect 0.10.1 for the correction", "known_error": "Seven anion vacancies' levels were 0.2 eV from measured ones on average."}, "notes": ["VASP then ran DD-RSH-CAM on four of the defect's structures and on the perfect cell, with the atoms held. Those are the states that were stable in r²SCAN or might become so, and the hybrid hasn't tested any other charge. The valence-band top is the perfect cell's highest level, moved by r²SCAN's step from its k-point to the true top, and the gap of 6.4 eV is DD-RSH-CAM's by our DFT code. DD-RSH-CAM's share of exact exchange falls from 100% at short range to 28% at long range, which is the inverse of the crystal's electronic permittivity, and is half way between at 0.4 Å. Where a band edge is made of d levels whose shell isn't full, DD-RSH-CAM's gap can be far too wide: by 1 to 3 eV in the monoxides from MnO to NiO (Liu et al., 2020, J. Phys.: Condens. Matter 32, 015502). In our tests it is 0.7 eV too wide in TiO₂, whose shell is empty, and in LiCoO₂, whose cobalt has no moment, it is 6.5 eV where HSE06 gives 4.2.", "The remaining notes are on the crystal's structure and ground state.", "In a wide-gap oxide of Ti, V, Nb, Ta, Mo or W, the gap in r²SCAN is typically 0 to 15% below the measured edge of absorption, by our tests."], "caution": "Some of these results are doubtful; see the notes after them.", "structure": {"cell": {"a": 9.673, "b": 4.01, "c": 5.788, "beta": 108.77}, "sites": [["Li", "2a", 0, 0, 0], ["Li", "4i", 0.2875, 0, 0.1555], ["Li", "4i", 0.3091, 0, 0.6384], ["Nb", "2c", 0, 0, 0.5], ["O", "2d", 0, 0.5, 0.5], ["O", "4i", 0.1462, 0, 0.3263], ["O", "4i", 0.1576, 0, 0.8179]], "relaxed_in": "r²SCAN", "starting_structure": "a calculated one from the Materials Project"}, "values": {"host_band_gap_eV": 6.35, "stable_charges": [2, 1, 0], "further_charges_may_be_stable": true, "transition_levels": [{"charges": "+2/+1", "above_valence_band_eV": 5.09, "below_conduction_band_eV": 1.27}, {"charges": "+1/0", "above_valence_band_eV": 5.49, "below_conduction_band_eV": 0.86}]}, "ground_state": {"method": "r²SCAN", "program": "our DFT code", "energy_above_hull_meV_per_atom": 10, "magnetic_order": "none"}, "notes_on_the_results": {"notes": ["Charges from +2 to 0 were calculated, in a supercell of 88 atoms whose images lie 9.7 Å apart. There, at one mean-value k-point, away from Γ, VASP relaxed eight defect structures with PBEsol, and then, with r²SCAN, the best at each charge that the defect held. A relaxation stops, often at its first step in the second functional, once it is predicted to gain under 4 meV more in the first or 8 meV in the second, and that gain is counted. One that runs out of steps may have up to 50 meV left. The size correction (after Kumagai and Oba) uses a static permittivity taken as 13 to over 200 by axis. In our DFT code's perturbation theory with r²SCAN a polar vibration is too near zero in frequency to fix the permittivity, and that vibration is taken as real and very soft. Of three sites it is on the one that is lowest at a charge of +2, by 0.68 and 0.73 eV in PBEsol. Its other charges were started only there, and on another site its levels may differ.", "As the Fermi level rises through the gap, the defect's charge goes from +2 to +1, then 0. (+2/+1) lies 5.09 eV above the valence-band top and 1.27 eV below the conduction-band bottom. (+1/0) lies 5.49 eV above the valence-band top and 0.86 eV below the conduction-band bottom. No negative state was found to be stable in the gap.", "Counting from the valence-band top, the study from r²SCAN's energies, in HSE06's gap of 4.6 eV, has (+2/+1) at 3.81 eV; (+1/0) unsettled at 4.45 eV. That puts (+2/+1) 0.81 eV below HSE06's conduction-band bottom. That study's energy at a charge of +1 isn't plain r²SCAN's, whose self-interaction tends to spread a carrier. The trapped electron's energy is taken from its orbital, as calculated in the same structure without that carrier.", "At a charge of +2, its 5 nearest Li (at first 1.95 to 2.11 Å away) move about 0.25 Å outwards, and its nearest Nb (at first 1.98 Å away) moves about 0.25 Å outwards. At a charge of +1, with one unpaired electron and 81% of the atoms' spin on one Nb, its 5 nearest Li (at first 1.95 to 2.11 Å away) move about 0.25 Å outwards, and its nearest Nb (at first 1.98 Å away) moves about 0.25 Å outwards. At a charge of 0, its 5 nearest Li (at first 1.95 to 2.11 Å away) move about 0.15 Å outwards, and its nearest Nb (at first 1.98 Å away) moves about 0.05 Å outwards.", "At a charge of +2, DD-RSH-CAM leaves a force of 1.0 eV/Å, net of any in the perfect cell, on an atom, so that state might gain up to some tenths of an eV by relaxing. With self-interaction taken out, the study in r²SCAN traps an electron 0.81 eV from the conduction-band bottom, at a charge of +1. Methods can differ by half an eV or more on such a carrier, even on one structure.", "No run was made at a negative charge, since the search stops where PBEsol shows no level of the defect's own for more electrons, so such a state isn't ruled out.", "The remaining notes are on the crystal's structure and ground state.", "Learned potentials relaxed some other structures of this formula and put them higher, and DFT didn't calculate them, so one may still be lower."]}, "run_times": {"this_property": ["Our DFT code, r²SCAN DFPT permittivity and Born charges with their ground state (11 atoms, 100 k-points, further k-points of its own for the field's response): 11 s on 16 vCPUs (AMD EPYC).", "Our DFT code, RPA@r²SCAN dielectric matrix at one q-point with its ground state (11 atoms, 6 k-points, 954 empty bands, 150 eV screening cutoff): 7 s on 16 vCPUs (AMD EPYC).", "Our DFT code, DD-RSH-CAM single point (11 atoms, 50 k-points): 15 s on 16 vCPUs (Intel Xeon).", "Our DFT code, DD-RSH-CAM's screened stand-in single point with band energies (11 atoms, 50 k-points, bands at 5 k-points): 44 s on 16 vCPUs (Intel Xeon).", "Our DFT code, r²SCAN single point (11 atoms, 100 k-points): 3 s on 4 vCPUs (AMD EPYC 9R45).", "Our DFT code, HSE06 single point with band energies (11 atoms, 50 k-points, bands at 5 k-points): 28 s on 16 vCPUs (Intel Xeon).", "Our DFT code, r²SCAN single point with band energies (11 atoms, 240 k-points, bands at 4 k-points): 12 s on 4 vCPUs (Intel Xeon).", "Our DFT code, r²SCAN DFPT Γ-point phonons, permittivity and Born charges with their ground state (11 atoms, 100 k-points, further k-points of its own for the field's response): 17 s on 16 vCPUs (AMD EPYC).", "pydefect, finite-size charge corrections, 14 runs: 3 to 27 s each on 4 vCPUs (AMD EPYC), summing to 90 s.", "Its runs, timed or not, include those on the perfect crystal, and the semilocal search for the defect's structures."]}}